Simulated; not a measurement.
{"guest": "Cl", "face": "C54-TiSi₂(111)", "about": "Cl in place of Si, from the face inwards. That bears on whether it gathers at the face of a growing film of TiSi2, or is buried in it. The face was cut from the crystal with a = 4.81, b = 8.27, c = 8.54 Å, with Si outermost.", "method": "Plane-wave PAW DFT in VASP 6.6.1, with its usual datasets at 450 eV. rev-vdW-DF2 made the structures, from the proposals of the learned potential PET-MAD. RPBE, BEEF-vdW and r²SCAN+rVV10 are single points on those, with all lengths scaled to each one's own lattice. The face is an ideal one, in a small cell with no other defect, and energies are electronic unless they say otherwise. The slab is Ti18Si36, 10.6 Å thick with its lowest 15 atoms held, in a cell of 0.68 nm² by 24.4 Å. Its k-mesh is 3×2 shifted for structures and 5×4 shifted for energies, which are extrapolated from a Gaussian smearing of 0.2 eV, and have a dipole correction. The slab's runs have no spin, and each state was tested for a magnet from one start in rev-vdW-DF2. As the clean slab relaxed, an atom moved by 1.07 Å from the ideal cut. Against rev-vdW-DF2's, lengths are +0.7% in RPBE, -0.1% in BEEF-vdW, -0.4% in r²SCAN+rVV10. The guest is counted from HCl less ½ H2, in the gas, and the atom that it replaces from solid Si, which needn't be in equilibrium with this compound.", "search": "One Si atom was replaced in each of 4 of its planes. At each site, PET-MAD relaxed 32 starts up to 1.5 Å off the site, and DFT the lowest one or two that stayed within 2.4 Å of it and left the other atoms on theirs. Any structure in which whole planes of the film had slid was set aside, even if lower, since these values are for the unfaulted film. The guest may be lower between the atoms, on top of the face, or where a neighbour has filled the site, none of which is sought here, and nor is any barrier.", "known_errors": ["Our check against measurements, mostly quoted ones, had only lone atoms in pure metals, with no halogen and only two on a lattice site. It added the interstitials' zero-point energies. For the deepest H's energy against the enthalpy of solution in the bulk, in 14 cases (H), rev-vdW-DF2 was off by a mean 0.11 eV (24% of their mean size), and by 21% in the changes between them, which met our mark. The first figure is 42% in RPBE, 52% in BEEF-vdW and 23% in r²SCAN+rVV10. For the face's state against the deepest, beside the enthalpy of segregation, in 15 cases (C, S, Si and H), rev-vdW-DF2 was off by a mean 0.29 eV (23% of their mean size), and by 56% in the changes between them, which missed our mark. The first figure is 25% in RPBE, 25% in BEEF-vdW and 30% in r²SCAN+rVV10. Those on a lattice site were off by 0.70 eV (50%) and 0.75 eV (79%), against measurements that we had marked beforehand as weak.", "In random samples, the differences between a case's states and tops moved by a mean 0.01 eV (1% of their mean size) and at most 0.10 eV, in 174 cases, with two more k-points each way in rev-vdW-DF2. Lone atoms' formation energies then moved by a mean 0.01 eV (1% of their mean size) and at most 0.14 eV, in 171 cases. The Bader charges' grid wasn't tested.", "Our DFT code, a second code with its own datasets, differed on the energies between states and tops by a mean 0.02 eV (1% of their mean size) and at most 0.14 eV, in 122 cases, and in r²SCAN+rVV10 by a mean 0.02 eV (1% of their mean size) and at most 0.15 eV, in 122 cases. It didn't repeat the formation energies.", "On lattice sites, a larger slab moved those differences in rev-vdW-DF2 by a mean 0.11 eV (13% of their mean size) and at most 0.53 eV, in 18 cases, and the formation energies by a mean 0.09 eV (5% of their mean size) and at most 0.59 eV, in 20 cases.", "Between the atoms, a larger slab moved those differences in rev-vdW-DF2 by a mean 0.08 eV (4% of their mean size) and at most 0.37 eV, in 9 cases, and the formation energies by a mean 0.05 eV (4% of their mean size) and at most 0.20 eV, in 9 cases.", "With three times the starts, on the same potential, 1 of 119 states and 1 of 15 tops were new or over 0.05 eV lower."], "sites": [{"site_under_the_outermost_atoms_Å": 0.0, "the_guest_lies": "beside or over the vacancy, rather than in it", "formation_energy_eV": {"rev-vdW-DF2": -1.13, "RPBE": -0.62, "BEEF-vdW": -0.97, "r²SCAN+rVV10": -1.14, "range": "0.52 eV, 54% of their mean size", "signs": "agree"}, "energy_over_that_at_4.4_Å_eV": {"rev-vdW-DF2": -3.05, "RPBE": -3.3, "BEEF-vdW": -3.37, "r²SCAN+rVV10": -3.31, "range": "0.32 eV, 10% of their mean size", "signs": "agree"}, "in_rev-vdW-DF2": {"move_off_the_site_Å": 1.05, "height_over_the_clean_face's_outermost_atoms_Å": 0.46, "nearest_neighbours_Å": {"Ti": [2.57, 2.62, 2.78], "Si": [3.0]}, "bader_charge_e": -0.69, "largest_move_of_a_film_atom_Å": 0.22, "it_and_its_neighbours_Å": "Cl 0.00 0.00 0.46; Ti -0.92 -1.03 -1.71; Ti 2.01 -0.93 -0.93; Ti -1.53 1.88 -0.92; Si 0.68 0.97 -2.30"}}, {"site_under_the_outermost_atoms_Å": 0.6, "the_guest_lies": "beside or over the vacancy, rather than in it", "formation_energy_eV": {"rev-vdW-DF2": -0.79, "RPBE": -0.24, "BEEF-vdW": -0.59, "r²SCAN+rVV10": -0.8, "range": "0.56 eV, 93% of their mean size", "signs": "agree"}, "energy_over_that_at_4.4_Å_eV": {"rev-vdW-DF2": -2.71, "RPBE": -2.92, "BEEF-vdW": -2.98, "r²SCAN+rVV10": -2.96, "range": "0.27 eV, 9% of their mean size", "signs": "agree"}, "in_rev-vdW-DF2": {"move_off_the_site_Å": 1.21, "height_over_the_clean_face's_outermost_atoms_Å": 0.13, "nearest_neighbours_Å": {"Ti": [2.44, 2.58, 2.6]}, "bader_charge_e": -0.71, "largest_move_of_a_film_atom_Å": 0.31, "it_and_its_neighbours_Å": "Cl 0.00 0.00 0.13; Ti -0.97 1.13 -1.79; Ti 2.07 1.10 -0.95; Ti -1.61 -1.75 -0.92"}}, {"site_under_the_outermost_atoms_Å": 3.1, "the_guest_lies": "in the site", "formation_energy_eV": {"rev-vdW-DF2": 1.85, "RPBE": 2.64, "BEEF-vdW": 2.34, "r²SCAN+rVV10": 2.12, "range": "0.79 eV, 35% of their mean size", "signs": "agree"}, "energy_over_that_at_4.4_Å_eV": {"rev-vdW-DF2": -0.07, "RPBE": -0.04, "BEEF-vdW": -0.05, "r²SCAN+rVV10": -0.04, "range": "0.03 eV, of values near zero", "signs": "agree"}, "in_rev-vdW-DF2": {"move_off_the_site_Å": 0.12, "height_over_the_clean_face's_outermost_atoms_Å": -3.23, "nearest_neighbours_Å": {"Ti": [2.47, 2.48, 2.58, 2.82, 2.96], "Si": [2.73, 2.74, 2.77, 2.92, 2.99]}, "bader_charge_e": -0.8, "largest_move_of_a_film_atom_Å": 0.26, "it_and_its_neighbours_Å": "Cl 0.00 0.00 -3.23; Ti -0.04 -2.02 -4.66; Ti 0.87 0.97 -1.12; Ti 0.81 0.85 -5.53; Si -2.47 -1.15 -3.38; Si -1.50 1.93 -4.46; Si 1.81 2.09 -3.42; Ti -2.22 0.95 -1.79; Si 2.40 -1.18 -4.41; Ti 1.54 -2.04 -1.74; Si -0.70 -0.90 -0.47"}}, {"site_under_the_outermost_atoms_Å": 4.4, "the_guest_lies": "in the site", "formation_energy_eV": {"rev-vdW-DF2": 1.92, "RPBE": 2.68, "BEEF-vdW": 2.4, "r²SCAN+rVV10": 2.17, "range": "0.76 eV, 33% of their mean size", "signs": "agree"}, "in_rev-vdW-DF2": {"move_off_the_site_Å": 0.1, "height_over_the_clean_face's_outermost_atoms_Å": -4.46, "nearest_neighbours_Å": {"Ti": [2.49, 2.53, 2.61, 2.67, 3.04], "Si": [2.69, 2.76, 2.85, 2.87, 2.98]}, "bader_charge_e": -0.8, "largest_move_of_a_film_atom_Å": 0.29, "it_and_its_neighbours_Å": "Cl 0.00 0.00 -4.46; Ti 1.48 1.99 -4.67; Ti -2.34 -0.92 -4.66; Ti 2.15 -0.98 -5.56; Ti -1.51 1.92 -5.55; Si -0.10 -2.14 -6.09; Si 0.82 1.21 -2.12; Si 0.73 1.06 -7.01; Si 1.48 -1.97 -3.00; Si -2.38 1.11 -3.05; Ti -0.80 -0.90 -1.67"}}], "run_times": ["rev-vdW-DF2 single points on a crystal at several volumes in VASP, 2 runs (2 to 6 atoms): 395 to 784 s each on 16 vCPUs (AMD EPYC).", "RPBE single points on a crystal at several volumes in VASP, 2 runs (2 to 6 atoms): 23 to 281 s each on 16 vCPUs (AMD EPYC).", "BEEF-vdW single points on a crystal at several volumes in VASP, 2 runs (2 to 6 atoms): 395 to 917 s each on 16 vCPUs (AMD EPYC).", "r²SCAN+rVV10 single points on a crystal at several volumes in VASP, 2 runs (2 to 6 atoms): 367 to 1,004 s each on 16 vCPUs (AMD EPYC).", "a search with the learned potential PET-MAD, 5 runs (54 atoms): 37 to 73 s each on 16 vCPUs (AMD EPYC, Intel Xeon).", "rev-vdW-DF2 relaxation of a slab in VASP, with the learned potential PET-MAD choosing the steps, 7 runs (54 atoms): 293 to 732 s each on 16 vCPUs (AMD EPYC, Intel Xeon).", "rev-vdW-DF2 single point on a slab in VASP, with Bader's charges by critic2, 6 runs (54 atoms): 557 to 1,129 s each on 16 vCPUs (AMD EPYC, Intel Xeon).", "RPBE, BEEF-vdW and r²SCAN+rVV10 single points on a slab in VASP, 5 runs (54 atoms): 1,650 to 4,860 s each on 16 vCPUs (AMD EPYC, Intel Xeon).", "rev-vdW-DF2 test for spin in VASP, 5 runs (54 atoms): 574 to 1,102 s each on 16 vCPUs (AMD EPYC, Intel Xeon).", "rev-vdW-DF2 relaxation of a molecule, and its single points in four functionals, in VASP, 2 runs (2 atoms): 132 to 182 s each on 16 vCPUs (AMD EPYC)."]}